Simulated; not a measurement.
{"title": "Zn in place of Ga, by its depth in GaN(11-20)", "sort": "surface segregation", "process": "epitaxy on GaN from the vapour, or its doping, pretreatment or contamination", "equation": "Zn (deep) + Ga (shallow) → Zn (shallow) + Ga (deep)", "surface": "GaN(11-20): the unreconstructed a-plane. It is clean.", "series": [{"series": "surface segregation, as the dopant changes (its sublattice: cation sites; crystal: GaN; face: (11-20); cover: none)", "what_changes": "the dopant", "here": "Zn"}, {"series": "surface segregation, as the face changes (dopant: Zn; its sublattice: cation sites; crystal: GaN; cover: none)", "what_changes": "the face", "here": "(11-20)"}, {"series": "surface segregation, as the crystal changes (dopant: Zn; its sublattice: cation sites; face: (11-20); cover: none)", "what_changes": "the crystal", "here": "GaN"}], "method": {"slab": "The slab has 8 atomic layers, and was built at the bulk's r²SCAN+rVV10 lattice constants. Its lowest layer is held, as is the underside's ending of H. The top's reconstruction and cover were chosen, and weren't tested against others. The dopant was relaxed from the lattice's sites. No other form, such as an interstitial, was searched for. For this record DFT relaxed all but the 32 held atoms of the slab's 144 (Ga₆₃ZnN₆₄H₁₆), in a periodic cell of 11.01 by 10.35 Å at 90° (1.14 nm²) that is 25 Å high.", "dft": "Plane-wave PAW DFT in our DFT code, with a cutoff of 510 eV (around which the plane waves fade out), a 2×2 mesh of k-points shifted from Γ by 0.5 and 0.5 of a step, Gaussian smearing of 0.02 eV and a dipole correction. Structures were converged on r²SCAN+rVV10's own forces, to 0.03 eV/Å unless a doubt says otherwise, by our optimiser, in which a learned potential only chooses the next point. Each energy is then a single point with a search for lower electronic states, magnetic ones included. The values in HSE06-D3(BJ), rev-vdW-DF2 and RPBE are such single points on r²SCAN+rVV10's structures, and not those methods' own minima or saddles. RPBE has no dispersion term, so can put a state that dispersion binds, as it does a large adsorbed molecule, far too high.", "search": "Each slab was relaxed by DFT from the built lattice, with no search for rebuilt forms, so a lower form may exist."}, "known_errors": ["This sort of step missed our check against measurements. Against 6 measured segregation enthalpies on Si(001) and Ge(001), r²SCAN+rVV10 was off by 0.29 eV on average (53% of their mean size), and too low in 4. On the same structures the error was 0.30 eV (53%) in HSE06-D3(BJ), 0.26 eV (47%) in rev-vdW-DF2, 0.28 eV (51%) in RPBE. Of 9 differences over 0.3 eV between those cases, r²SCAN+rVV10 had the right sign in 8, and was off by 0.39 eV (72%) on average. The references are all one laboratory's, from growth that may not have reached equilibrium, and no compound was checked.", "On our structures, mostly of non-metals, VASP's single points repeated 133 of r²SCAN+rVV10's barriers to 0.008 eV on average (1% of their mean size), and 159 reaction energies to 0.012 eV (1%). A finer k-mesh moved such values by under 0.01 eV on average (under 1%), and by 0.17 eV at most.", "Segregation energies can depend more on the k-mesh than that average, where the dopant gives a carrier. A dopant can also give its carrier to the surface's own states, and its energy then needn't have levelled off by the deep reference's layer.", "Energies are electronic ones, extrapolated to no smearing, with no zero-point, thermal or entropy terms and no spin–orbit coupling. They hold for this slab and coverage, and the slab's size wasn't varied for this case."], "doubts": ["Some of these results are doubtful; see the notes after them."], "values": [{"quantity": "segregation energy to the top atomic layer", "definition": "The neutral slab's energy with the Zn atom there, less that with it in the fifth atomic layer, so it's negative where the shallower site is favoured. There is one Zn atom to 114 Å² of the face, so neither state is the dilute bulk's. A state whose carrier was spread out was also relaxed from the structure and moments of one in which it's trapped.", "eV": {"r²SCAN+rVV10": -0.69, "HSE06-D3(BJ)": -1.07, "rev-vdW-DF2": -0.5, "RPBE": -0.52}, "agreement": "The slab's 3 methods with dispersion agree on the sign, and span 0.57 eV, or 83% of r²SCAN+rVV10's value. RPBE, without dispersion, has the same sign as r²SCAN+rVV10."}, {"quantity": "segregation energy to the second atomic layer", "definition": "As for the value before, at this site.", "eV": {"r²SCAN+rVV10": -0.16, "HSE06-D3(BJ)": -0.48, "rev-vdW-DF2": -0.02, "RPBE": 0.01}, "agreement": "The slab's 3 methods with dispersion agree on the sign, and span 0.46 eV, or 288% of r²SCAN+rVV10's value."}, {"quantity": "segregation energy to the third atomic layer", "definition": "As for the value before, at this site.", "eV": {"r²SCAN+rVV10": -0.11, "HSE06-D3(BJ)": -0.1, "rev-vdW-DF2": -0.09, "RPBE": -0.07}, "agreement": "The slab's 3 methods with dispersion agree on the sign, and span 0.02 eV, or 18% of r²SCAN+rVV10's value. RPBE, without dispersion, has the same sign as r²SCAN+rVV10."}, {"quantity": "segregation energy to the fourth atomic layer", "definition": "As for the value before, at this site.", "eV": {"r²SCAN+rVV10": -0.01, "HSE06-D3(BJ)": -0.16, "rev-vdW-DF2": 0.08, "RPBE": 0.15}, "agreement": "The slab's 3 methods with dispersion disagree on the sign, and span 0.24 eV."}], "states": {"about": "All of these are r²SCAN+rVV10's, unless a key names another method. An atom's number is its place in the cell, and a bonded neighbour is any atom within about 1.3 times the sum of the covalent radii, which at a saddle can be a mere contact. Atoms' moments are Hirshfeld's. A slab's gap and edges are those of the whole thin slab at its k-points, surface states and underside included, so they aren't the material's own. Those points omit Γ, so they can overstate even the slab's gap, and serve only to compare states. The dipole is the whole cell's, and is positive where its positive end is on top.", "each": [{"state": "Zn in the top atomic layer", "formula": "Ga₆₃ZnN₆₄H₁₆", "forms_relaxed_by_dft": 1, "bonded_neighbours_Å": {"Zn10": "N7 1.90, N12 1.95, N24 1.96"}, "bader_charges_e": {"Zn10": 1.12}, "moments_muB": {"cell": 1.0, "N12": 0.65}, "gap_eV": {"r²SCAN+rVV10": 0.63, "HSE06-D3(BJ)": 1.48}, "band_edges_from_the_vacuum_eV": {"r²SCAN+rVV10": {"highest_filled": -5.91, "lowest_empty": -5.28}, "HSE06-D3(BJ)": {"highest_filled": -6.3, "lowest_empty": -4.82}}, "dipole_e_Å": 0.07, "positions_Å": "N7 4.48 4.56 18.49; Zn10 6.28 5.16 18.31; N12 6.39 7.10 18.36; N24 7.37 4.55 16.80"}, {"state": "Zn in the second atomic layer", "formula": "Ga₆₃ZnN₆₄H₁₆", "forms_relaxed_by_dft": 1, "bonded_neighbours_Å": {"Zn22": "N20 1.97, N4 1.98, N24 1.99, N36 2.04"}, "bader_charges_e": {"Zn22": 1.15}, "moments_muB": {"cell": 1.0, "N4": 0.57, "N36": 0.14}, "gap_eV": {"r²SCAN+rVV10": 0.42, "HSE06-D3(BJ)": 1.19}, "band_edges_from_the_vacuum_eV": {"r²SCAN+rVV10": {"highest_filled": -5.98, "lowest_empty": -5.56}, "HSE06-D3(BJ)": {"highest_filled": -6.31, "lowest_empty": -5.12}}, "dipole_e_Å": 0.13, "positions_Å": "N4 6.35 1.89 18.38; N20 9.23 1.95 16.84; Zn22 7.38 2.64 16.86; N24 7.34 4.62 16.83; N36 6.39 1.95 15.22"}, {"state": "Zn in the third atomic layer", "formula": "Ga₆₃ZnN₆₄H₁₆", "forms_relaxed_by_dft": 2, "bonded_neighbours_Å": {"Zn42": "N56 2.00, N39 2.01, N44 2.02, N24 2.04"}, "bader_charges_e": {"Zn42": 1.13}, "moments_muB": {"cell": 1.0}, "gap_eV": {"r²SCAN+rVV10": 0.05, "HSE06-D3(BJ)": 0.27}, "band_edges_from_the_vacuum_eV": {"HSE06-D3(BJ)": {"highest_filled": -6.51, "lowest_empty": -6.23}}, "dipole_e_Å": 0.05, "positions_Å": "N24 7.38 4.52 16.91; N39 4.52 4.54 15.24; Zn42 6.42 5.19 15.23; N44 6.44 7.21 15.24; N56 7.37 4.54 13.59"}, {"state": "Zn in the fourth atomic layer", "formula": "Ga₆₃ZnN₆₄H₁₆", "forms_relaxed_by_dft": 1, "bonded_neighbours_Å": {"Zn54": "N52 1.99, N56 1.99, N68 2.01, N36 2.04"}, "bader_charges_e": {"Zn54": 1.14}, "moments_muB": {"cell": 1.0, "N36": 0.23, "N4": 0.19, "N68": 0.13}, "gap_eV": {"r²SCAN+rVV10": 0.12, "HSE06-D3(BJ)": 0.56}, "band_edges_from_the_vacuum_eV": {"r²SCAN+rVV10": {"highest_filled": -6.0, "lowest_empty": -5.88}, "HSE06-D3(BJ)": {"highest_filled": -6.3, "lowest_empty": -5.74}}, "dipole_e_Å": 0.12, "positions_Å": "N36 6.39 1.94 15.29; N52 9.23 1.95 13.64; Zn54 7.37 2.63 13.63; N56 7.34 4.62 13.63; N68 6.38 1.94 12.02"}, {"state": "Zn in the fifth atomic layer", "formula": "Ga₆₃ZnN₆₄H₁₆", "forms_relaxed_by_dft": 2, "bonded_neighbours_Å": {"Zn74": "N56 2.00, N76 2.00, N88 2.01, N71 2.03"}, "bader_charges_e": {"Zn74": 1.14}, "moments_muB": {"cell": 1.0, "N71": 0.14}, "gap_eV": {"r²SCAN+rVV10": 0.08, "HSE06-D3(BJ)": 0.35}, "band_edges_from_the_vacuum_eV": {"HSE06-D3(BJ)": {"highest_filled": -6.59, "lowest_empty": -6.25}}, "dipole_e_Å": 0.06, "positions_Å": "N56 7.37 4.54 13.70; N71 4.53 4.53 12.06; Zn74 6.44 5.21 12.06; N76 6.43 7.21 12.07; N88 7.35 4.54 10.40"}]}, "notes_on_the_results": {"doubts": ["In the deep reference the dopant's carrier is spread out, while with the dopant in some shallower sites it's trapped on one other atom. Those values include that trapping, which a hybrid tends to favour."]}, "run_times": ["r²SCAN+rVV10 relaxation in our DFT code, with the learned potential PET-MAD choosing the steps, 7 runs (144 atoms): 491 to 1,785 s each on 16 vCPUs (AMD EPYC, Intel Xeon).", "r²SCAN+rVV10 single point in our DFT code, with a search for lower electronic states, 7 runs (144 atoms): 348 to 1,451 s each on 16 vCPUs (AMD EPYC, Intel Xeon).", "rev-vdW-DF2 single point in our DFT code, with a search for lower electronic states, 5 runs (144 atoms): 202 to 650 s each on 16 vCPUs (AMD EPYC, Intel Xeon).", "RPBE single point in our DFT code, with a search for lower electronic states, 5 runs (144 atoms): 215 to 873 s each on 16 vCPUs (AMD EPYC, Intel Xeon).", "HSE06-D3(BJ) single point in our DFT code, with a search for lower electronic states, 5 runs (144 atoms): 31 to 52 s each on one H100."]}